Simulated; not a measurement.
{"formula": "CrFe3", "space_group": "Immm", "property": "Bader charges", "method": {"name": "r²SCAN, with Bader's analysis of the density", "program": "our DFT code", "known_error": "In our tests on over 100 crystals, our DFT code's and VASP's mean charges of an element differed by 0.01 e in the median, and by about 0.3 e at most, in perchlorates, where our DFT code's match a calculation with all the electrons."}, "notes": ["Sites are numbered by element in the order of the structure's list, and are given only where an element's atoms differ by 0.05 e or more.", "A Bader charge is not an oxidation state: in a salt it's usually smaller, and in an alloy it also counts how the atoms share the space.", "Our own script averages the atoms' charges, and gives any maximum of the density on a bond between two like atoms of a non-metal or metalloid to those atoms.", "Electrons between the atoms, as in an electride, count as an atom's unless the density has a maximum there.", "The remaining notes are on the crystal's structure and ground state.", "r²SCAN puts the magnetic metals Cr, Fe and Co too low in energy beside many of their compounds, so one that has been made can seem unstable, most of all where that element is among its competing phases.", "r²SCAN can give a metal moments that are too large, or that the real one lacks, and can choose the wrong order."], "structure": {"cell": {"a": 2.917, "b": 4.012, "c": 8.078}, "sites": [["Cr", "2a", 0, 0, 0], ["Fe", "2c", 0.5, 0.5, 0], ["Fe", "4j", 0.5, 0, 0.2526]], "relaxed_in": "r²SCAN", "starting_structure": "a calculated one from the Alexandria database"}, "values": {"mean_charges_e": {"Cr": 0.43, "Fe": -0.14}, "charges_of_unlike_sites_e": {"Fe1": -0.21, "Fe2": -0.11}, "mean_basin_volumes_Å3": {"Cr": 11.1, "Fe": 12.0}}, "ground_state": {"method": "r²SCAN", "program": "our DFT code", "energy_above_hull_meV_per_atom": 122, "magnetic_order": "ferrimagnetic"}, "run_times": {"this_property": ["Our DFT code, r²SCAN single point with Bader charges (4 atoms, 4,320 k-points, spin-polarised): 40 s on 16 vCPUs (Intel Xeon)."]}}